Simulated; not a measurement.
{"formula": "LaY7Sc2", "space_group": "Immm", "property": "relaxed structure and formation energy", "method": {"name": "r²SCAN", "program": "dft", "known_error": "On alloys and other crystals with few anions or none in our tests, it missed measured formation enthalpies by 0.05 eV per atom and volumes by 1.5% on average. Its competing phases and elements may have used any of our builds. Put on one zero, their energies agreed within 0.13 meV per atom in nine of ten, but about one magnetic run in fifty ended in another state."}, "notes": ["A learned potential took the relaxation's first steps, and DFT finished it. No distortion of lower symmetry was looked for, except any that an order of spins or orbitals brings, so the crystal may be unstable against one.", "The hull is built from a list of measured and predicted phases of these elements, in the same method. Most of those were relaxed by a learned potential and then loosely by DFT, which in a few left the potential's cell as it was.", "In our tests the cohesive energies of 22 transition metals missed by 0.4 eV per atom on average, and a compound carries its elements' errors in proportion.", "The states at the Fermi level are averaged over about 0.1 eV.", "A label such as Y1 counts that element's sites, in the structure's order.", "The formation energy is relative to double hcp La, hcp Y (ferromagnetic in r²SCAN, unlike the real metal; the moments lower that metal by about 40 meV per Y atom) and hcp Sc (ferromagnetic in r²SCAN, unlike the real metal; the moments lower that metal by about 40 meV per Sc atom).", "Our list of phases has no other structure of this formula, so none was compared.", "r²SCAN can give a metal moments that are too large, or that the real one lacks, and can choose the wrong order."], "caution": "Some of these results are doubtful; see the notes after them.", "values": {"formation_energy_eV_per_atom": 0.065, "energy_above_hull_meV_per_atom": 65, "cohesive_energy_eV_per_atom": 4.02, "band_gap_eV": 0.0, "states_at_fermi_level_per_eV_per_atom": 1.25, "unenhanced_sommerfeld_coefficient_mJ_per_K2_per_mol_of_atoms": 2.94, "density_g_per_cm3": 4.38, "volume_Å3_per_atom": 32.24, "magnetic_order": "antiferromagnetic", "kind_of_order_is_decided_in_this_method": true, "net_moment_μB_per_formula_unit": 0.0, "dimensions_of_bonding": 3, "is_polar": false, "nearest_neighbours_Å": {"Y–Sc": 3.17, "La–Y": 3.39, "Y–Y": 3.51}, "neighbours": {"La": "12 Y (2 at 3.39, 2 at 3.55 and 8 at 3.77 Å) [cuboctahedron]", "Y1": "2 Sc at 3.34 Å, 2 La at 3.55 Å and 8 Y at 3.75 Å [cuboctahedron]", "Y2": "4 Sc (2 at 3.17 and 2 at 3.55 Å), 1 La at 3.39 Å and 6 Y (2 at 3.53 and 4 at 3.58 Å)", "Y3": "8 Y at 3.51 to 3.81 Å, 3 Sc (2 at 3.54 and 1 at 3.59 Å) and 2 La at 3.77 Å", "Sc": "11 Y at 3.17 to 3.59 Å"}, "lowest_mixture_of_other_formulas": [{"formula": "Y", "share_of_atoms": 0.7}, {"formula": "Sc", "share_of_atoms": 0.2}, {"formula": "La", "share_of_atoms": 0.1}], "energy_above_that_mixture_meV_per_atom": 65}, "structure": {"cell": {"a": 5.435, "b": 7.101, "c": 16.707}, "sites": [["La", "2a", 0, 0, 0], ["Y", "2d", 0.5, 0, 0.5], ["Y", "4i", 0, 0, 0.2027], ["Y", "8l", 0, 0.2473, 0.386], ["Sc", "4j", 0.5, 0, 0.3003]], "relaxed_in": "r²SCAN", "before_relaxation": {"source": "a calculated one from the Alexandria database", "space_group": "Immm", "cell": {"a": 5.375, "b": 7.018, "c": 16.591}, "sites": [["La", "2a", 0, 0, 0], ["Y", "2d", 0.5, 0, 0.5], ["Y", "4i", 0, 0, 0.2036], ["Y", "8l", 0, 0.2462, 0.3868], ["Sc", "4j", 0.5, 0, 0.3007]]}}, "notes_on_the_results": {"notes": ["In its magnetic order, a distortion strains the crystal by up to 0.2%, which is averaged out in the structure that is given."]}, "run_times": {"relaxation_and_ground_state": ["The learned potential PET-MAD, first guess at the structure, which DFT may not use (10 atoms): 17 s on 4 vCPUs (AMD EPYC).", "r²SCAN single point, 4 runs (10 atoms): from 10 s (144 k-points, light settings) to 52 s (144 k-points, spin-polarised, light settings) on 4 vCPUs (AMD EPYC), summing to 2.1 min.", "r²SCAN single point, 11 runs (spin-polarised): from 21 s (10 atoms, 240 k-points, light settings) to 2.2 min (20 atoms, 120 k-points, light settings) on 16 vCPUs, summing to 11 min.", "r²SCAN relaxation, 2 runs (spin-polarised): 44 s (10 atoms, 144 k-points, 7 steps) and 62 s (20 atoms, 81 k-points, 4 steps) on 16 vCPUs (AMD EPYC).", "r²SCAN single point with band energies (20 atoms, 144 k-points, bands at 132 k-points, spin-polarised): 2.0 min on 16 vCPUs (AMD EPYC).", "Together these used 4.1 vCPU-hours."]}}